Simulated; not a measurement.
{"formula": "CsKS3", "space_group": "Cmc2_1", "property": "effective masses", "method": {"name": "r²SCAN+rVV10 without spin–orbit coupling or phonons, as the bare bands' conductivity masses, averaged over each edge's carriers at 300 K", "program": "The DFT code and BoltzTraP2 26.3.1", "known_error": "We have no test on bands as narrow as its holes', whose masses depend strongly on the functional, and whose real carriers often hop as small polarons, while in our tests the electrons' masses of 12 semiconductors were 8% off HSE06's."}, "notes": ["A carrier's mass is the harmonic mean over directions.", "The distance to the next band is the least at one k-point, among the states within 0.1 eV of the edge.", "Coordinates of k are in the reciprocal axes of the conventional cell.", "The remaining notes are on the crystal's structure and ground state.", "The gap in r²SCAN+rVV10 is typically 20 to 30% too narrow, by our tests."], "structure": {"cell": {"a": 7.742, "b": 10.09, "c": 7.626}, "sites": [["Cs", "4a", 0, 0.0584, 0], ["K", "4a", 0, 0.3944, 0.2217], ["S", "4a", 0, 0.2941, 0.6752], ["S", "8b", 0.2138, 0.3353, 0.8327]], "relaxed_in": "r²SCAN+rVV10", "starting_structure": "a calculated one, made by putting other elements into a structure from the Materials Project or the Crystallography Open Database and relaxing it with the learned potential PET-OMat"}, "values": {"electron_mass_mₑ": 0.75, "electron_masses_by_direction_mₑ": {"along a": 0.41, "along c": 0.78, "along b": 3.5}, "electron_density_of_states_mass_mₑ": 1.0, "effective_density_of_conduction_states_at_300_K_per_cm3": 2.7e+19, "conduction_bottom_at": "zone-boundary point k = (0, 1, 0)", "distance_to_the_next_conduction_band_eV": 0.89, "hole_mass_mₑ": 5.1, "hole_masses_by_direction_mₑ": {"along c": 3.5, "along a": 4.2, "along b": 15}, "hole_density_of_states_mass_mₑ": 6.8, "effective_density_of_valence_states_at_300_K_per_cm3": 4.5e+20, "valence_top_at": "near k = (0.51, 0, 0)", "distance_to_the_next_valence_band_eV": 0.0}, "ground_state": {"method": "r²SCAN+rVV10", "program": "dft", "energy_above_hull_meV_per_atom": 0, "magnetic_order": "none"}, "run_times": {"this_property": ["r²SCAN+rVV10 single point with band energies, 2 runs (10 atoms, 36 k-points): 13 s (bands at 1 k-point) and 21 s (bands at 42 k-points) on 4 vCPUs (Intel Xeon).", "r²SCAN+rVV10 single point with band energies, 5 runs (10 atoms, 36 k-points): from 10 s to 47 s (both of those: bands at 320 k-points) on 16 vCPUs, summing to 1.8 min.", "BoltzTraP2, band interpolation and Boltzmann transport (10 atoms, 3 bands, 581 irreducible k-points): 10 s on 4 vCPUs (AMD EPYC).", "Together these used 32 vCPU-minutes."]}}